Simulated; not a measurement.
{"formula": "MgNiGe", "space_group": "Pnma", "property": "electric field gradients and quadrupole couplings", "method": {"name": "r²SCAN", "program": "our DFT code", "known_error": "In our tests on 74 crystals, 83 quadrupole couplings of various elements lay typically 10% from the measured ones, and within 25% four times in five, though small ones can be far off."}, "notes": ["The gradients are for atoms at rest. Vzz is the tensor's principal value of largest size. A coupling is the size of eQVzz/h, for the isotope's tabulated quadrupole moment Q (Stone, IAEA, INDC(NDS)-0833, 2021).", "The gradient at Ni is less sure than the known error says. In our repeats of gradients over 0.3 × 10²¹ V/m² that passed our other checks, our DFT code's and VASP's sizes differed by over a quarter at 17 of 48 sites of Ni and 12 of 44 of Ir, against 4% of all others."], "caution": "Some of these results are doubtful; see the notes after them.", "values": {"sites": {"Mg": {"Vzz_1e21_V_per_m2": -0.9, "asymmetry": 0.5, "Vzz_axis": "towards a neighbouring Ni", "isotope": "25Mg", "quadrupole_coupling_size_MHz": 4.32, "highest_NQR_line_MHz": 1.24}, "Ni": {"Vzz_1e21_V_per_m2": 3.01, "asymmetry": 0.69, "isotope": "61Ni", "quadrupole_coupling_size_MHz": 11.8, "highest_NQR_line_MHz": 6.34}, "Ge": {"Vzz_1e21_V_per_m2": 6.78, "asymmetry": 0.28, "isotope": "73Ge", "quadrupole_coupling_size_MHz": 32.1, "highest_NQR_line_MHz": 5.32}}}, "structure": {"cell": {"a": 6.45, "b": 4.044, "c": 6.878}, "sites": [["Mg", "4c", 0.0036, 0.25, 0.1886], ["Ni", "4c", 0.3464, 0.25, 0.9444], ["Ge", "4c", 0.2094, 0.25, 0.6175]], "relaxed_in": "r²SCAN", "starting_structure": "a measured one from the Crystallography Open Database"}, "ground_state": {"method": "r²SCAN", "program": "our DFT code", "energy_above_hull_meV_per_atom": 0, "magnetic_order": "none"}, "notes_on_the_results": {"notes": ["At Ni and Ge, a coarser mesh of k-points may change the gradient by up to a quarter, or by 0.04 × 10²¹ V/m² where it is small."]}, "run_times": {"this_property": ["Our DFT code, r²SCAN single point with electric field gradients (12 atoms, 1,040 k-points): 15 s on 16 vCPUs (AMD EPYC).", "Our DFT code, r²SCAN single point with electric field gradients (12 atoms, 480 k-points): 28 s on 4 vCPUs (AMD EPYC).", "Together these used 5.9 vCPU-minutes."]}}